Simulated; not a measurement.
{"formula": "Rb2ZrTe3", "space_group": "C2/c", "property": "orbital make-up of the electronic states", "method": {"name": "r²SCAN+rVV10, with Löwdin's projections of the states", "program": "our DFT code", "known_error": "In our tests on 61 crystals, our DFT code and VASP agreed within 0.05 eV on a centre and 1 point on a share nine times in ten, but another choice of orbitals often changes a share by 10 to 60% of itself, and typically moves a centre by 0.1 eV, or by 0.3 for an early metal's d and 0.7 for a metal's p."}, "notes": ["Our DFT code projects the states on free atoms' orbitals, made orthogonal by Löwdin's method, and our own script averages over energy, so counts and shares are approximate.", "A shell's centre is the mean energy of the middle 80% of its filled states, over all its element's atoms, and its marks are the means around their 10% and 90% points. Its count includes its share of the bonds, so a formally empty shell has one too.", "Energies are from the valence-band top, and states are counted down to −17 eV. A shell may have gaps between its marks, so its centre is a mean and needn't be a level. Weight in a distant band can pull a mark far out, and the centre too.", "The shares of the highest filled and the lowest empty state are means over any states that are degenerate with them. Those within 0.3 eV can differ, since a flatter band nearby can outweigh that state.", "The rest of the states lies in shells that aren't named, such as most elements' outer s, or in no orbital, as between the atoms. Most metals' empty p shells aren't projected on, so their neighbours' counts and shares take in part of that weight.", "These states are calculated without spin–orbit coupling, which would split Rb 4p and Te 5p.", "The remaining notes are on the crystal's structure and ground state.", "Without spin–orbit coupling, a narrow gap in r²SCAN+rVV10 of a compound of Sb, Te, Hg or Tl can be too wide as well as too narrow."], "caution": "The crystal's structure or ground state is in some doubt; see the notes after the results.", "values": {"filled_shells": {"Rb 4p": {"electrons_per_atom": 6.0, "centre_eV": -11.25, "lower_mark_eV": -11.4, "upper_mark_eV": -11.0}, "Zr 4d": {"electrons_per_atom": 2.8, "centre_eV": null, "lower_mark_eV": null, "upper_mark_eV": -1.0}, "Te 5s": {"electrons_per_atom": 1.8, "centre_eV": -10.08, "lower_mark_eV": -11.0, "upper_mark_eV": -9.4}, "Te 5p": {"electrons_per_atom": 4.8, "centre_eV": -1.64, "lower_mark_eV": -2.9, "upper_mark_eV": -0.5}}, "shares_within_0.3_eV_of_the_valence_band_top_percent": {"Te 5p": 90, "Zr 4d": 7, "the rest": 3}, "shares_within_0.3_eV_of_the_conduction_band_bottom_percent": {"Zr 4d": 78, "Te 5p": 12, "Te 5s": 1, "the rest": 9}, "shares_of_the_highest_filled_state_percent": {"Te 5p": 90, "Zr 4d": 7, "the rest": 2}, "shares_of_the_lowest_empty_state_percent": {"Zr 4d": 80, "Te 5p": 9, "Te 5s": 1, "the rest": 10}}, "structure": {"cell": {"a": 13.202, "b": 9.68, "c": 7.721, "beta": 95.37}, "sites": [["Rb", "8f", 0.1544, 0.1723, 0.1972], ["Zr", "4e", 0, 0.584, 0.25], ["Te", "4e", 0, 0.8619, 0.25], ["Te", "8f", 0.1481, 0.471, 0.5001]], "relaxed_in": "r²SCAN+rVV10", "starting_structure": "a calculated one from the Alexandria database"}, "ground_state": {"method": "r²SCAN+rVV10", "program": "our DFT code", "energy_above_hull_meV_per_atom": 10, "magnetic_order": "none"}, "notes_on_the_results": {"notes": ["Part of Zr 4d lies far down, among the s bands, which pull its lower mark down to −6.2 eV, and can pull its centre too, which comes out at −2.04 eV, so neither is given as a value.", "The highest energy at which Rb 4p holds most of the states is −11.14 eV, and the next band begins 0.25 eV above that.", "The remaining notes are on the crystal's structure and ground state.", "The crystal lies 10 meV per atom above another structure of this formula, one from the Materials Project in space group P2_1/c."]}, "run_times": {"this_property": ["Our DFT code, r²SCAN+rVV10 single point with density of states (12 atoms, 4×4×4 k-mesh, 392-point k-mesh for the density of states): 84 s on 16 vCPUs (Intel Xeon)."]}}